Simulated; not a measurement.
{"formula": "C5H4NO3PSn", "space_group": "P2_1/c", "property": "relaxed structure and formation energy", "method": {"name": "r²SCAN+rVV10", "program": "dft", "known_error": "On molecular and organic crystals with hydrogen in our tests, none with a Hubbard U, it put 14 formation energies 0.1 eV per atom below their measured enthalpies, and made volumes 5% too small, on average. Its competing phases and elements may have used any of our builds. Put on one zero, their energies agreed within 0.13 meV per atom in nine of ten, but about one magnetic run in fifty ended in another state."}, "notes": ["The values with spin–orbit coupling rest on a further run, with no atom moved. All the others leave it out.", "The hull is built from a list of measured and predicted phases of these elements, in the same method. Most of those were relaxed by a learned potential and then loosely by DFT, which in a few left the potential's cell as it was.", "The formation energy leaves out zero-point energy, which matters with so much hydrogen.", "An organic compound can lie far above the hull and still keep, since its bonds change only over high barriers.", "The groups are judged by their atoms' distances, and leave out bonds to metals.", "A label such as H1 counts that element's sites, in the structure's order.", "Our list of phases has no other structure of this formula, so none was compared.", "The gap in r²SCAN+rVV10 is typically 20 to 30% too narrow, by our tests."], "values": {"formation_energy_eV_per_atom": -0.629, "energy_above_hull_meV_per_atom": 174, "cohesive_energy_eV_per_atom": 5.18, "band_gap_eV": 3.07, "gap_is_direct": false, "least_direct_gap_eV": 3.08, "density_g_per_cm3": 2.48, "volume_Å3_per_atom": 12.31, "magnetic_order": "none", "formation_energy_with_spin_orbit_eV_per_atom": -0.628, "band_gap_with_spin_orbit_eV": 3.07, "least_direct_gap_with_spin_orbit_eV": 3.08, "covalent_groups_of_non_metals_per_formula_unit": {"C5H4NO3P": 1}, "dimensions_of_bonding": 3, "is_polar": false, "nearest_neighbours_Å": {"H–C": 1.08, "N–C": 1.33, "C–C": 1.39, "P–O": 1.52, "Sn–O": 2.11}, "neighbours": {"N": "2 C at 1.33 Å (119° apart) and 1 Sn at 2.55 Å", "H1, H2, H3 and H4": "1 C at 1.08 to 1.09 Å", "Sn": "3 O (2 at 2.11 and 1 at 2.24 Å) and 1 N at 2.55 Å [SnO₃N, all to one side, with angles of 77 to 155°]", "C1 and C2": "1 H at 1.08 Å, 1 N at 1.33 Å and 1 C at 1.39 Å (N–C–C 122 to 124°)", "C3": "2 C at 1.39 and 1.40 Å (117° apart) and 1 P at 1.81 Å", "C4 and C5": "1 H at 1.08 to 1.09 Å and 2 C at 1.39 to 1.40 Å (C–C–C 119°)", "P": "3 O (1 at 1.52 and 2 at 1.53 Å) and 1 C at 1.81 Å", "O1, O2 and O3": "1 P at 1.52 to 1.53 Å and 1 Sn at 2.11 to 2.24 Å (P–O–Sn 121 to 144°)"}, "lowest_mixture_of_other_formulas": [{"formula": "(NH4)4P2O7", "space_group": "C2/c", "share_of_atoms": 0.366, "formation_energy_eV_per_atom": -1.087, "structure_is_from": "the Materials Project"}, {"formula": "C", "share_of_atoms": 0.312}, {"formula": "SnH3CPO3", "space_group": "P2_1/c", "share_of_atoms": 0.195, "formation_energy_eV_per_atom": -1.217}, {"formula": "Sn3(PO4)2", "space_group": "P2_1/c", "share_of_atoms": 0.076, "formation_energy_eV_per_atom": -2.028, "structure_is_from": "the Materials Project"}, {"formula": "SnP2N4", "space_group": "Cmm2", "share_of_atoms": 0.028, "formation_energy_eV_per_atom": -0.515, "structure_is_from": "OQMD"}, {"formula": "Sn", "share_of_atoms": 0.023}], "energy_above_that_mixture_meV_per_atom": 174}, "measured": ["Measured at 110 K: a = 4.960 Å, b = 10.767 Å, c = 13.996 Å and β = 93.62° (Perry et al., Journal of Solid State Chemistry, 2010; COD 1563616). The relaxed volume is 1.0% smaller. In the measured cell, the relaxed fractional coordinates put every atom but H within 0.08 Å of its measured place, and every H within 0.22 Å. A measured place of H is often rough, above all where it was found with X-rays, which hardly see H and put it too near the atom that it is bonded to.", "Measured: volume 12.43 Å³/atom (110 K, diffraction)."], "structure": {"cell": {"a": 4.932, "b": 10.772, "c": 13.93, "beta": 93.43}, "sites": [["N", "4e", 0.0938, 0.1105, 0.2534], ["H", "4e", 0.0234, 0.7155, 0.7936], ["H", "4e", 0.2453, 0.5593, 0.7961], ["H", "4e", 0.3797, 0.6149, 0.4405], ["H", "4e", 0.4194, 0.069, 0.8319], ["Sn", "4e", 0.2261, 0.6524, 0.1129], ["C", "4e", 0.1144, 0.208, 0.1954], ["C", "4e", 0.2608, 0.0144, 0.2437], ["C", "4e", 0.3014, 0.2154, 0.1248], ["C", "4e", 0.4491, 0.011, 0.1733], ["C", "4e", 0.4699, 0.113, 0.1133], ["P", "4e", 0.3257, 0.1462, 0.5525], ["O", "4e", 0.1621, 0.1695, 0.4573], ["O", "4e", 0.2096, 0.0432, 0.6133], ["O", "4e", 0.3741, 0.6309, 0.9649]], "relaxed_in": "r²SCAN+rVV10", "before_relaxation": {"source": "a measured one from the Crystallography Open Database", "space_group": "P2_1/c", "cell": {"a": 4.96, "b": 10.767, "c": 13.996, "beta": 93.62}, "sites": [["N", "4e", 0.0941, 0.1072, 0.2514], ["H", "4e", 0.0027, 0.7278, 0.7986], ["H", "4e", 0.253, 0.5587, 0.7813], ["H", "4e", 0.4098, 0.6108, 0.4374], ["H", "4e", 0.4413, 0.0612, 0.8374], ["Sn", "4e", 0.2319, 0.6492, 0.1133], ["C", "4e", 0.116, 0.2042, 0.1936], ["C", "4e", 0.2618, 0.0108, 0.2398], ["C", "4e", 0.2986, 0.2137, 0.123], ["C", "4e", 0.4462, 0.0091, 0.1699], ["C", "4e", 0.4648, 0.1107, 0.1111], ["P", "4e", 0.3183, 0.1491, 0.5504], ["O", "4e", 0.1507, 0.1729, 0.4573], ["O", "4e", 0.2061, 0.045, 0.6104], ["O", "4e", 0.3846, 0.6337, 0.9682]]}}, "notes_on_the_results": {"notes": ["DFT reaches this structure both by itself and after a learned potential has taken the relaxation's first steps. No distortion of lower symmetry was looked for, except any that an order of spins or orbitals brings, so the crystal may be unstable against one.", "Through its 1 N and 3 O, Sn shares corners with 3 P. Through its 3 O, P shares corners with 3 Sn. That count leaves out C.", "The formation energy is relative to N₂ molecules, H₂ molecules, grey Sn, graphite, black P (measured enthalpies usually start from red P or else from white P, which lies higher) and O₂ molecules.", "The relaxed crystal is itself among the listed phases, and the Materials Project or the COD lists a sample in its space group.", "No moments survive from a start with parallel spins.", "The band gap is indirect, from a point near k = (0.14, 0, 0.33) to a point near k = (0.05, 0, −0.5). At their nearest, the two edges' k-points lie 0.14 Å⁻¹ apart. The least direct gap lies at a point near k = (0.1, 0, 0.46). Here k is in the reciprocal axes of the conventional cell."]}, "run_times": {"relaxation_and_ground_state": ["The learned potential PET-MAD, first guess at the structure, which DFT may not use (60 atoms): 35 s on 4 vCPUs (AMD EPYC).", "r²SCAN+rVV10 single point, 3 runs (60 atoms): from 7 s (8 k-points) to 20 s (16 k-points, spin-polarised) on 16 vCPUs (AMD EPYC), summing to 46 s.", "r²SCAN+rVV10 relaxation, 5 runs (60 atoms): from 14 s (16 k-points, 2 steps) to 56 s (16 k-points, 14 steps) on 16 vCPUs (AMD EPYC), summing to 2.4 min.", "r²SCAN+rVV10 single point with band energies, 3 runs (60 atoms, 16 k-points): from 20 s (bands at 22 k-points) to 33 s (bands at 55 k-points) on 16 vCPUs (AMD EPYC), summing to 75 s.", "r²SCAN+rVV10+SOC single point with band energies (60 atoms, 8 k-points, bands at 14 k-points): 36 s on 16 vCPUs (AMD EPYC).", "Together these used 82 vCPU-minutes."]}}